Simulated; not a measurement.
{"formula": "Ca3Pa2MgP6", "space_group": "C2/m", "property": "relaxed structure and formation energy", "method": {"name": "r²SCAN", "program": "our DFT code", "known_error": "On compounds of Pa to Cm in our tests, with or without rVV10, it missed over 50 measured formation enthalpies by 0.07 to 0.08 eV per atom and 147 volumes by 2.2% on average. Its competing phases and elements may have used any of our builds. Put on one zero, their energies agreed within 0.13 meV per atom in nine of ten, but about one magnetic run in fifty ended in another state."}, "notes": ["A learned potential took the relaxation's first steps, and DFT finished it. No distortion of lower symmetry was looked for, except any that an order of spins or orbitals brings, so the crystal may be unstable against one.", "The values with spin–orbit coupling rest on a further run, with no atom moved. All the others leave it out. With Pa to Cm we haven't tested the coupling's effect on the formation energy against measurement, and it can differ much between functionals and between programs.", "The hull is built from a list of measured and predicted phases of these elements, in the same method. Most of those were relaxed by a learned potential and then loosely by DFT, which in a few left the potential's cell as it was.", "In our tests the cohesive energies of Th to Cm missed by up to 1 eV per atom.", "A label such as Ca1 counts that element's sites, in the structure's order.", "Our list of phases has no other structure of this formula, so none was compared.", "Few compounds of Pa have been made, so a missing competing phase is likelier than usual.", "Protactinium has no stable isotope, so this crystal is radioactive.", "The gap in r²SCAN is typically 20 to 30% too narrow, by our tests."], "structure": {"cell": {"a": 6.993, "b": 12.102, "c": 7.04, "beta": 109.26}, "sites": [["Ca", "2a", 0, 0, 0], ["Ca", "4g", 0, 0.336, 0], ["Pa", "4h", 0, 0.1672, 0.5], ["Mg", "2d", 0, 0.5, 0.5], ["P", "4i", 0.2349, 0, 0.7295], ["P", "8j", 0.247, 0.3292, 0.728]], "relaxed_in": "r²SCAN", "before_relaxation": {"source": "a calculated one from the Alexandria database", "space_group": "C2/m", "cell": {"a": 6.998, "b": 12.112, "c": 7.043, "beta": 109.28}, "sites": [["Ca", "2a", 0, 0, 0], ["Ca", "4g", 0, 0.3359, 0], ["Pa", "4h", 0, 0.1672, 0.5], ["Mg", "2d", 0, 0.5, 0.5], ["P", "4i", 0.2345, 0, 0.7294], ["P", "8j", 0.2469, 0.3291, 0.7278]]}}, "values": {"formation_energy_eV_per_atom": -1.344, "energy_above_hull_meV_per_atom": 30, "cohesive_energy_eV_per_atom": 4.76, "band_gap_eV": 1.22, "gap_is_direct": false, "least_direct_gap_eV": 1.28, "density_g_per_cm3": 4.68, "volume_Å3_per_atom": 23.44, "magnetic_order": "none", "formation_energy_with_spin_orbit_eV_per_atom": -1.357, "band_gap_with_spin_orbit_eV": 1.19, "least_direct_gap_with_spin_orbit_eV": 1.25, "dimensions_of_bonding": 3, "is_polar": false, "nearest_neighbours_Å": {"Pa–P": 2.75, "Mg–P": 2.83, "Ca–P": 2.9}, "neighbours": {"Ca1": "6 P (2 at 2.90 and 4 at 2.97 Å) [CaP₆ octahedron, angles 86 to 94°]", "Ca2": "6 P (2 at 2.93, 2 at 2.95 and 2 at 2.97 Å) [CaP₆ octahedron, angles 85 to 95°]", "Pa": "6 P (4 at 2.75 and 2 at 2.77 Å) [PaP₆ octahedron, angles 86 to 93°]", "Mg": "6 P at 2.83 Å [MgP₆ octahedron, angles 86 to 94°]", "P1": "2 Pa at 2.77 Å, 1 Mg at 2.83 Å and 3 Ca (1 at 2.90 and 2 at 2.95 Å)", "P2": "2 Pa at 2.75 Å, 1 Mg at 2.83 Å and 3 Ca (1 at 2.93 and 2 at 2.97 Å)"}, "shortest_distances_of_other_pairs_Å": {"Ca–Ca": 3.97}, "lowest_mixture_of_other_formulas": [{"formula": "Ca2PaP3", "space_group": "C2/m", "share_of_atoms": 0.625, "formation_energy_eV_per_atom": -1.483, "structure_is_from": "Alexandria"}, {"formula": "CaMg2P2", "space_group": "P-3m1", "share_of_atoms": 0.208, "formation_energy_eV_per_atom": -1.145, "structure_is_by_analogy": true}, {"formula": "PaP2", "space_group": "I4mm", "share_of_atoms": 0.094, "formation_energy_eV_per_atom": -1.168, "structure_is_by_analogy": true}, {"formula": "Pa3P4", "space_group": "I-43d", "share_of_atoms": 0.073, "formation_energy_eV_per_atom": -1.363, "structure_is_from": "the Materials Project"}], "energy_above_that_mixture_meV_per_atom": 30}, "repeats": [{"of": "relaxation and ground state", "report": ["VASP relaxed Ca₃Pa₂MgP₆ again in r²SCAN, from our DFT code's structure but with its own starting spins, with VASP's own PAW files and energies of the elements. Our DFT code's values are in brackets.", "It has space group C2/m, with a = 6.986 Å (6.993 Å), b = 12.092 Å (12.102 Å), c = 7.038 Å (7.040 Å), β = 109.26° (109.26°), and no atom shifted by more than 0.002 Å within the cell.", "Formation energy: −1.345 eV per atom (−1.344).", "Volume: 23.39 Å³ per atom (23.44).", "Gap: 1.22 eV (1.22)."], "run_times": {"this_calculation": ["The learned potential PET-OMat, finite-difference Hessian to precondition DFT's relaxation (12 atoms): 10 s on 4 vCPUs (AMD EPYC)."]}}], "notes_on_the_results": {"notes": ["Through its 6 P, each Ca shares edges with 6 Ca, 4 Pa and 2 Mg, and corners with 4 Pa and 2 Mg. Through its 6 P, Pa shares edges with 6 Ca, 3 Pa and 3 Mg, and corners with 6 Ca. Through its 6 P, Mg shares edges with 6 Ca and 6 Pa, and corners with 6 Ca.", "The formation energy is relative to fcc Ca, tetragonal Pa, hcp Mg and black P (measured enthalpies usually start from red P or else from white P, which lies higher).", "No moments survive from a start with parallel spins.", "The band gap is indirect, from Γ to the zone-boundary point k = (0, 1, 0). The least direct gap lies at the zone-boundary point k = (0, 1, 0). Here k is in the reciprocal axes of the conventional cell."]}, "run_times": {"relaxation_and_ground_state": ["The learned potential PET-MAD, first guess at the structure, which DFT may not use (12 atoms): 14 s on 4 vCPUs (AMD EPYC).", "Our DFT code, r²SCAN single point, 3 runs (12 atoms): from 12 s (3×3×3 k-mesh) to 30 s (135 k-points) on 4 vCPUs (Intel Xeon), summing to 67 s.", "Our DFT code, r²SCAN relaxation (12 atoms, 32 k-points, 5 steps): 23 s on 4 vCPUs (Intel Xeon).", "Our DFT code, r²SCAN single point with band energies (12 atoms, 32 k-points, bands at 65 k-points): 13 s on 16 vCPUs (Intel Xeon).", "Our DFT code, r²SCAN single point with band energies (12 atoms, 32 k-points, bands at 21 k-points): 16 s on 4 vCPUs (Intel Xeon).", "Our DFT code, r²SCAN+SOC single point with band energies (12 atoms, 3×3×3 k-mesh, bands at 10 k-points): 13 s on 16 vCPUs (Intel Xeon).", "Together these used 15 vCPU-minutes."]}}